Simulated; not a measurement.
{"title": "Selective deposition: binding and first reactions of Hf(MeCp)₂Me(OMe) [methoxo(methyl)bis(methylcyclopentadienyl)hafnium] on amorphous SiO₂ with 4.1 Si–CH₃ per nm²", "notation": "A star marks what is bound to the surface. MeCp is methylcyclopentadienyl, Me is methyl and OMe is methoxo.", "series": [{"series": "Selective deposition: Hf(MeCp)₂Me(OMe) [methoxo(methyl)bis(methylcyclopentadienyl)hafnium] on each surface", "what_changes": "the surface"}, {"series": "Selective deposition: each precursor on amorphous SiO₂ with 4.1 Si–CH₃ per nm²", "what_changes": "the precursor"}], "method": {"slab": "The slab was cut from a glass that the learned potential PET-MAD-S 1.6 quenched from the melt, and that r²SCAN+rVV10 relaxed to zero stress. Its lower part is held, and the cut bonds there are capped with H or OH. That potential chose which silanols to condense, and annealed the top, and r²SCAN+rVV10 then chose among several forms. CH₃ took the place of every silanol's OH, and one Si bears two. For this record DFT relaxed all but the 34 held atoms of the slab's 113 (Si₂₉C₆H₂₄O₅₄), in a periodic cell of 12.05 by 12.04 Å at 91° (1.45 nm²) that is 35 Å high.", "dft": "Plane-wave PAW DFT, with a cutoff of 540 eV (around which the plane waves fade out), the Γ point alone, Gaussian smearing of 0.01 eV and a dipole correction. Each gas is one molecule in a box, at the same cutoff. Structures were converged on r²SCAN+rVV10's own forces, to 0.03 eV/Å unless a doubt says otherwise, by our optimiser, in which a learned potential only chooses the next point. Each energy is then a single point with a search for lower electronic states, magnetic ones included. The values in HSE06-D3(BJ), optB88-vdW, rev-vdW-DF2 and ωB97M-V are such single points on r²SCAN+rVV10's structures, and not those methods' own minima or saddles.", "search_for_poses": "Poses of the whole molecule were proposed by the learned potential PET-MAD-S 1.6.0 and another learned potential, from 240 starts and by brief heating. DFT relaxed 7 of the lowest. The bound state is the lowest that stayed whole, of those and of the reactions' own starts, and a lower one may exist.", "search_for_reactions": "The sorts of reaction were chosen by rule, from the molecule's groups and the face's sites. Each was searched with the potential PET-MAD (PET-MAD-S 1.6, learned from r²SCAN without spin), with D3(BJ) added, from many docked starts at a few sites of each kind and from the lowest poses, by climbing from half-made bonds and by driving them. A second search with a learned potential proposed further paths. DFT followed the likeliest paths of the likeliest sorts, going by their tops and by how firmly their products are held. A product is its own path's, and a lower one may lie at another site. A saddle has a negative curvature in DFT, and was followed down on both sides. No barrier was searched for between the gas, the bound state and a path's own start. A lower path, or another reaction altogether, may exist.", "warnings": "The optimiser's points go through the program's interface for dynamics, which can warn of a trajectory's energy whenever the search jumps to an unrelated structure. A real change of electronic state at a given structure shows against its single point, and is then listed as a doubt.", "states": "All of these are r²SCAN+rVV10's, unless a key names another method. An atom's number is its place in the cell, and a bonded neighbour is any atom within about 1.3 times the sum of the covalent radii, which at a saddle can be a mere contact. Energies count from the surface before the step, with any arriving gas far away. An imaginary wavenumber is from DFT's curvature along a direction that the optimiser's model gave, so its size is a lower limit. A slab's gap and edges are those of the whole thin slab at its k-points, surface states and underside included, so they aren't the material's own. Where a molecule has no bound empty level, its LUMO is a state of its box. The dipole is the whole cell's, and is positive where its positive end is on top. Lists of vibrations hold the other atoms still, and so can give a smaller imaginary one. Positions are those of the molecule and the atoms that hold it, with the vacuum along +z."}, "known_errors": ["This method's transition states missed our check against measurements: r²SCAN+rVV10 put 18 of 19, mostly of small molecules on silicon and metals, lower against the gas than experiments do, and was off by 0.38 eV on average (76% of their mean size, or 3.7 decades in a rate at 250 °C), and rev-vdW-DF2 by 0.30 eV (59%). A second check judged r²SCAN+rVV10's mean errors by pass marks that we fixed beforehand. Its measurements are mostly of small molecules, and its desorptions mostly of weakly bound ones, near 200 K. The 55 free-energy barriers to desorption from metals were 22% off, mostly too high, which passes, but is no better than guessing one value for all (rev-vdW-DF2 was 30% off, mostly too low, and misses). Without Au and Ag r²SCAN+rVV10's error is 32%, which would miss. The 31 on bare oxides and graphite were 18% off, which passes (rev-vdW-DF2 was 29% off, and misses). The 20 prefactors of desorption were 1.5 decades off, mostly too high, which only just passes, but is no better than guessing one value for all. The 16 free-energy barriers to a first reaction on metals were 26% off, mostly too low, which misses (rev-vdW-DF2 was 26% off, mostly too low, and misses). The 14 free-energy barriers to a layer's decomposition on metals were 51% off, mostly too high, which misses, and is no better than guessing one value for all (rev-vdW-DF2 was 50% off, and misses). The worst was four times too high, in a perfect layer that left its fragments no free site, and 3 more layers gave no value. The 10 chances that a precursor reacts at a collision were 4.2 decades off, too high in 8, which misses, and is no better than guessing one value for all (rev-vdW-DF2 was 4.0 decades off, too high in 8, and misses). About half of those references are our estimates from the dose that saturates a face, whereas the calculation is for its best site. The 12 chances that H₂ or CH₄ reacts at a collision with a metal were 1.6 decades off, too high in 12, which passes (rev-vdW-DF2 was 1.0 decades off, too high in 10, and passes). The 43 full layers' densities were 27% off, which misses. On metals the outcome was right for 42 of 43 molecules that react on heating, and 18 of 27 that leave whole, which misses. Another 5 of its slowest cases hadn't ended. No rate was checked for a precursor of Mo, Ru or Hf, on a native oxide, or for any precursor on a layer.", "In r²SCAN+rVV10, 39 bound states moved by 0.02 eV on average (1% of the binding), and by 0.2 eV at most. The tops of 34 fastest reactions moved by 0.11 eV (11% of the barrier): four were lower by 0.1 to 0.5 eV, and three were higher, the worst by 0.8 and 1.2 eV. Once a slower reaction's top fell by 0.5 eV, which made it the fastest. Both searches share their potentials and their rules for sites, so they can miss the same path.", "Outside the rates, energies are electronic ones, extrapolated to no smearing, with no zero-point, thermal or entropy terms and no spin–orbit coupling. They hold for this slab and coverage, and the slab's size wasn't varied for this case.", "The face is one ideal slab, without steps, defects or impurities other than any that its description names, and it carries one such molecule in each cell.", "These are calculated steps on ideal slabs, and no forecast of whether or where a film grows, even where the methods agree. A rule that we built on such steps called 22 of 50 published cases of selective deposition rightly (44%), where always saying “no selectivity” gets 25.", "The methylated SiO₂ slab may not be in its lowest form. "], "doubts": ["This is one patch of 1.5 nm² of one glass, whose sites differ from each other and from other patches'. It has strained small rings, and hollows about 5 Å deep. Its CH₃ are crowded, so taking one off can also release strain."], "binding": {"value": {"quantity": "adsorption energy, which is negative where it binds. With its sign turned it's the barrier to desorption, if none lies in the way of adsorption", "eV": {"r²SCAN+rVV10": -0.72, "HSE06-D3(BJ)": -0.87, "optB88-vdW": -0.97, "rev-vdW-DF2": -0.67, "ωB97M-V": -0.83}, "agreement": "The slab's 5 methods with dispersion agree on the sign, and span 0.30 eV, or 42% of r²SCAN+rVV10's value."}, "relaxed_poses_above_the_lowest_in_r²SCAN+rVV10_eV": "0.00, 0.00, 0.03, 0.05, 0.06, 0.09, 0.12. These are the relaxations' own energies, before any search for a lower magnetic state.", "held_by": "no bond or hydrogen bond, going by distances", "shortest_distances_Å": {"its H to the face's Si": 2.88}, "states": {"the surface alone": {"bonded_neighbours_Å": {"Si67": "O76 1.60, O59 1.62, O73 1.62, O61 1.63", "H97": "C94 1.09"}, "bader_charges_e": {"Si67": 3.36, "H97": 0.02}, "gap_eV": {"r²SCAN+rVV10": 6.15, "HSE06-D3(BJ)": 6.98}, "band_edges_from_the_vacuum_eV": {"r²SCAN+rVV10": {"highest_filled": -7.25, "lowest_empty": -1.11}, "HSE06-D3(BJ)": {"highest_filled": -7.93, "lowest_empty": -0.94}}, "dipole_e_Å": 0.12}, "the free molecule": {"bonded_neighbours_Å": {"Hf114": "O146 1.93, 11 C at 2.26 to 2.56", "H121": "C115 1.08", "O146": "C145 1.39, Hf114 1.93"}, "bader_charges_e": {"Hf114": 2.27, "H121": 0.03, "O146": -1.24}, "homo_lumo_gap_eV": {"r²SCAN+rVV10": 4.4, "HSE06-D3(BJ)": 5.19}}, "the bound molecule": {"bonded_neighbours_Å": {"Si67": "O76 1.60, O59 1.62, O73 1.62, O61 1.63", "H97": "C94 1.09", "Hf114": "O146 1.95, 11 C at 2.25 to 2.56", "H121": "C115 1.08", "O146": "C145 1.39, Hf114 1.95"}, "bader_charges_e": {"Si67": 3.36, "H97": 0.06, "Hf114": 2.27, "H121": 0.06, "O146": -1.23, "sum over the atoms from the gas": 0.01}, "gap_eV": {"r²SCAN+rVV10": 4.12, "HSE06-D3(BJ)": 4.8}, "dipole_e_Å": -0.17}}, "vibrations": {"method": "r²SCAN+rVV10, harmonic, with imaginary wavenumbers written as negative", "moving_atoms": "C14H20HfO", "zero_point_energy_less_the_reactants_eV": 0.02, "wavenumbers_per_cm": [3245, 3234, 3233, 3227, 3217, 3215, 3206, 3202, 3108, 3105, 3080, 3075, 3064, 3060, 3023, 3017, 3012, 3007, 2982, 2950, 1524, 1520, 1495, 1493, 1490, 1485, 1480, 1475, 1468, 1447, 1441, 1435, 1431, 1422, 1420, 1397, 1395, 1380, 1376, 1264, 1258, 1258, 1254, 1179, 1175, 1169, 1145, 1094, 1092, 1069, 1066, 1054, 1049, 1048, 1039, 992, 992, 954, 951, 919, 908, 874, 871, 869, 861, 821, 812, 805, 795, 650, 643, 641, 636, 635, 631, 625, 572, 481, 459, 367, 345, 335, 334, 298, 293, 276, 264, 247, 222, 201, 194, 169, 158, 141, 139, 126, 121, 114, 107, 87, 63, 48, 41, 35, 32, 27, 21, 15]}, "positions_Å": "O59 4.16 -2.80 12.84; O61 2.99 -0.38 13.24; Si67 3.57 -1.74 13.92; O73 2.46 -2.46 14.86; O76 4.75 -1.39 14.94; C94 7.22 2.76 16.45; H97 6.22 2.65 16.88; Hf114 3.85 1.22 19.01; C115 2.66 0.53 16.94; C116 2.59 1.94 16.91; C117 3.20 2.81 15.85; C118 1.80 2.34 18.01; C119 1.36 1.18 18.70; C120 1.89 0.06 18.03; H121 3.22 -0.08 16.24; H122 3.58 3.74 16.26; H123 2.45 3.07 15.09; H124 4.01 2.29 15.34; H125 1.58 3.36 18.29; H126 0.75 1.17 19.58; H127 1.74 -0.98 18.31; C128 5.94 -0.04 18.43; C129 6.17 0.45 19.74; C130 7.19 1.46 20.14; C131 5.25 -0.20 20.59; C132 4.47 -1.10 19.82; C133 4.91 -1.02 18.49; H134 6.46 0.26 17.53; H135 8.20 1.05 20.05; H136 7.05 1.76 21.18; H137 7.13 2.35 19.52; H138 5.15 -0.03 21.65; H139 3.68 -1.74 20.20; H140 4.52 -1.57 17.64; C141 3.06 1.78 21.05; H142 3.90 2.09 21.69; H143 2.38 2.63 20.98; H144 2.53 0.98 21.58; C145 4.67 4.29 18.69; O146 4.80 2.90 18.78; H147 4.94 4.75 19.65; H148 3.65 4.60 18.44; H149 5.35 4.69 17.92"}, "reactions": [{"sort": "scission of its Hf–Me bond", "equation": "Hf(MeCp)₂Me(OMe) → Hf(MeCp)₂(OMe)* + Me*, opening one of the face's Si–O bonds", "reacting_bonds": {"where_the_path's_search_began": "with the molecule's Hf brought to an O atom bonded to two Si, and its C to a Si atom bonded to four O, across the bond between those", "bonds_to_form": ["Hf114–O80", "C141–Si75"], "bonds_to_break": ["Hf114–C141", "O80–Si75"]}, "outcome": "One saddle was found on the path. Another proposed path has a saddle 0.16 eV lower in r²SCAN+rVV10, but was passed over, as its product was poorer or its other stages higher or not found. The product has a lower form, which a learned potential found and DFT relaxed, and the way to it wasn't calculated. The reaction energy is that form's.", "values": [{"quantity": "barrier, from the bound molecule to the highest saddle", "eV": {"r²SCAN+rVV10": 2.02, "HSE06-D3(BJ)": 2.1, "optB88-vdW": 2.06, "rev-vdW-DF2": 2.05, "ωB97M-V": 1.97}, "agreement": "The slab's 5 methods with dispersion span 0.13 eV, or 6% of r²SCAN+rVV10's value."}, {"quantity": "energy of the highest saddle, from the reactants apart", "eV": {"r²SCAN+rVV10": 1.29, "HSE06-D3(BJ)": 1.23, "optB88-vdW": 1.09, "rev-vdW-DF2": 1.39, "ωB97M-V": 1.14}, "agreement": "The slab's 5 methods with dispersion agree on the sign, and span 0.30 eV, or 23% of r²SCAN+rVV10's value."}, {"quantity": "reaction energy with all the products on the surface, from the reactants apart", "eV": {"r²SCAN+rVV10": -0.95, "HSE06-D3(BJ)": -1.08, "optB88-vdW": -1.31, "rev-vdW-DF2": -0.88, "ωB97M-V": -1.12}, "agreement": "The slab's 5 methods with dispersion agree on the sign, and span 0.43 eV, or 45% of r²SCAN+rVV10's value."}], "states": [{"state": "the path's start", "is": "a minimum", "energy_eV": -0.51, "lengths_Å": {"Hf114–O80": 4.43, "C141–Si75": 4.32, "Hf114–C141": 2.26, "O80–Si75": 1.61}, "bonded_neighbours_Å": {"Si75": "O73 1.60, O80 1.61, O64 1.62, O89 1.65", "O80": "Si75 1.61, Si79 1.64", "Hf114": "O146 1.95, 11 C at 2.26 to 2.59", "C141": "H142 1.10, H143 1.10, H144 1.10, Hf114 2.26"}, "bader_charges_e": {"Si75": 3.35, "O80": -1.68, "Hf114": 2.27, "C141": -0.44, "sum over the atoms from the gas": 0.0}, "gap_eV": {"r²SCAN+rVV10": 4.23, "HSE06-D3(BJ)": 4.85}, "dipole_e_Å": 0.24}, {"state": "the saddle", "is": "a saddle", "energy_eV": 1.29, "lengths_Å": {"Hf114–O80": 2.4, "C141–Si75": 2.24, "Hf114–C141": 2.53, "O80–Si75": 1.69}, "angles_deg": {"C141–Hf114–O80": 63, "Si75–O80–Hf114": 105, "Hf114–C141–Si75": 86, "O80–Si75–C141": 81}, "imaginary_wavenumber_per_cm": 138, "bonded_neighbours_Å": {"Si75": "O73 1.63, O64 1.64, O80 1.69, O89 1.75, C141 2.24", "O80": "Si79 1.66, Si75 1.69, Hf114 2.40", "Hf114": "O146 1.97, O80 2.40, H144 2.34, 11 C at 2.50 to 2.59", "C141": "H143 1.09, H142 1.09, H144 1.10, Si75 2.24, Hf114 2.53"}, "bader_charges_e": {"Si75": 3.3, "O80": -1.68, "Hf114": 2.35, "C141": -0.59, "sum over the atoms from the gas": 0.09}, "gap_eV": {"r²SCAN+rVV10": 4.08, "HSE06-D3(BJ)": 4.85}, "dipole_e_Å": 0.67, "other_bonds_since_the_reactants": "Hf114–H144 formed"}, {"state": "the path's end", "is": "a minimum", "energy_eV": -0.17, "lengths_Å": {"Hf114–O80": 2.01, "C141–Si75": 1.85, "Hf114–C141": 4.01, "O80–Si75": 3.11}, "bonded_neighbours_Å": {"Si75": "O73 1.62, O64 1.62, O89 1.66, C141 1.85", "O80": "Si79 1.62, Hf114 2.01", "Hf114": "O146 1.95, O80 2.01, 10 C at 2.50 to 2.61", "C141": "H143 1.09, H144 1.09, H142 1.10, Si75 1.85"}, "bader_charges_e": {"Si75": 3.24, "O80": -1.53, "Hf114": 2.41, "C141": -0.76, "sum over the atoms from the gas": 0.01}, "gap_eV": {"r²SCAN+rVV10": 4.42, "HSE06-D3(BJ)": 5.1}, "dipole_e_Å": 0.41}, {"state": "the settled product", "bonded_neighbours_Å": {"Si75": "O73 1.62, O64 1.63, O89 1.65, C141 1.84", "O80": "Si79 1.61, Hf114 2.01", "Hf114": "O146 1.94, O80 2.01, 10 C at 2.50 to 2.61", "C141": "H144 1.08, H142 1.09, H143 1.09, Si75 1.84"}, "bader_charges_e": {"Si75": 3.25, "O80": -1.53, "Hf114": 2.41, "C141": -0.76}, "gap_eV": {"r²SCAN+rVV10": 4.3, "HSE06-D3(BJ)": 5.05}, "dipole_e_Å": 0.39}], "vibrations_at_its_top": {"method": "r²SCAN+rVV10, harmonic, with imaginary wavenumbers written as negative", "moving_atoms": "C14H20HfO3Si", "zero_point_energy_less_the_reactants_eV": 0.07, "wavenumbers_per_cm": [3254, 3243, 3241, 3231, 3225, 3218, 3214, 3207, 3136, 3118, 3109, 3075, 3073, 3071, 3015, 3014, 3010, 3007, 2996, 2944, 1525, 1523, 1501, 1496, 1494, 1490, 1488, 1482, 1477, 1469, 1446, 1446, 1444, 1417, 1415, 1405, 1398, 1384, 1376, 1275, 1272, 1262, 1260, 1256, 1183, 1171, 1148, 1090, 1086, 1076, 1069, 1061, 1060, 1056, 1043, 999, 989, 952, 950, 930, 922, 905, 895, 888, 872, 868, 832, 832, 826, 818, 804, 771, 696, 662, 645, 641, 641, 630, 628, 624, 612, 557, 514, 455, 419, 396, 373, 351, 345, 339, 332, 331, 313, 294, 276, 275, 254, 247, 243, 213, 189, 183, 168, 162, 154, 146, 137, 126, 119, 91, 82, 70, 61, 52, 40, 25, -112]}, "positions_Å": {"the saddle": "O64 -0.02 9.26 13.57; O73 2.31 9.51 14.78; Si75 0.97 8.59 14.70; Si79 -0.70 6.26 14.95; O80 0.12 7.51 15.67; O89 1.79 7.26 13.90; Hf114 0.51 8.26 17.92; C115 -1.13 8.79 19.79; C116 -1.19 7.38 19.58; C117 -0.79 6.32 20.55; C118 -1.77 7.18 18.31; C119 -2.04 8.44 17.73; C120 -1.66 9.43 18.65; H121 -0.78 9.27 20.69; H122 -0.58 5.38 20.03; H123 -1.58 6.13 21.27; H124 0.11 6.60 21.11; H125 -1.91 6.22 17.83; H126 -2.44 8.59 16.74; H127 -1.74 10.50 18.51; C128 2.68 8.09 19.29; C129 3.08 8.54 18.01; C130 3.96 7.82 17.04; C131 2.51 9.83 17.84; C132 1.75 10.15 18.99; C133 1.87 9.06 19.90; H134 2.95 7.15 19.73; H135 4.70 7.22 17.57; H136 4.48 8.53 16.40; H137 3.40 7.14 16.38; H138 2.64 10.45 16.97; H139 1.22 11.07 19.16; H140 1.45 9.01 20.89; C141 0.13 10.05 16.18; H142 0.67 10.86 15.67; H143 -0.91 10.07 15.84; H144 0.09 10.45 17.20; C145 1.81 5.33 18.41; O146 1.00 6.35 17.93; H147 2.85 5.45 18.09; H148 1.46 4.36 18.03; H149 1.79 5.28 19.51", "the settled product": "O64 0.14 9.22 13.38; O73 2.32 9.64 14.75; Si75 1.11 8.59 14.53; Si79 -0.71 5.28 15.04; O80 0.41 5.78 16.09; O89 1.76 7.18 13.98; Hf114 1.38 5.24 17.78; C115 0.58 4.84 20.15; C116 -0.53 4.44 19.36; C117 -1.09 3.06 19.27; C118 -1.00 5.58 18.70; C119 -0.22 6.70 19.10; C120 0.74 6.24 20.01; H121 1.18 4.19 20.77; H122 -1.88 3.01 18.52; H123 -1.53 2.76 20.23; H124 -0.32 2.34 19.01; H125 -1.82 5.61 17.98; H126 -0.35 7.72 18.77; H127 1.49 6.85 20.51; C128 3.87 4.75 17.91; C129 3.65 5.25 16.60; C130 3.79 4.50 15.31; C131 3.25 6.60 16.74; C132 3.20 6.92 18.12; C133 3.60 5.77 18.84; H134 4.18 3.74 18.15; H135 2.85 4.07 14.98; H136 4.50 3.68 15.41; H137 4.14 5.16 14.51; H138 3.03 7.26 15.92; H139 2.95 7.89 18.54; H140 3.68 5.68 19.92; C141 0.23 8.63 16.14; H142 0.93 8.39 16.94; H143 -0.09 9.67 16.28; H144 -0.63 7.98 16.23; C145 2.14 2.13 17.46; O146 1.41 3.32 17.53; H147 1.46 1.28 17.34; H148 2.71 1.96 18.38; H149 2.84 2.13 16.62"}}], "rates": {"about": "Rates are by transition-state theory, from each named method's energies on r²SCAN+rVV10's structures, with a value for each temperature. The spread is the range of the methods' logarithms. rev-vdW-DF2 and optB88-vdW are close kin, so their agreement shows little. Gases are ideal, with their translation, rigid rotation, symmetry number and spin. Calculated vibrations are r²SCAN+rVV10's harmonic ones, of the whole molecule and of the surface's light atoms that it engages. A small imaginary one counts as real, and any under 50 cm⁻¹ is raised to that. Every site is taken to cover 0.2 nm², to match the calculated one, to ignore its neighbours and to trap each molecule that strikes it while it's empty. Desorption follows from that by detailed balance. “At once” marks a constant over kT/h, about 10¹³ s⁻¹, where this theory fails and no spread is given. A reaction's rate is how fast an unreacted site is converted for good, if that were its only reaction. A product can fall back until its by-product leaves, or until a further step uses it up, which is assumed to take a second. Only the time that a site spends unreacted is counted, so a rate can exceed that step's. The rate includes the wait for a molecule, so it can't exceed the collisions, and methods that all reach that limit may still differ on the barrier. Tunnelling, other conformers and a weakly bound molecule's free gliding are left out, so the spread isn't the whole error. These are single steps on an ideal face, and not rates of growth.", "celsius": [150, 250, 350, 450], "gas_pressure_Pa": 10, "log10_collisions_with_a_site_per_second": [4.1, 4.1, 4.0, 4.0], "the_whole_molecule": {"vibrations": "calculated", "entropy_of_adsorption_J_per_mol_K_at_250_C_and_1_bar": -201, "desorption": {"log10_prefactor_per_second_at_250_C": 18.4, "arrhenius_activation_energy_eV_at_250_C": {"r²SCAN+rVV10": 0.61, "rev-vdW-DF2": 0.55, "optB88-vdW": 0.86, "HSE06-D3(BJ)": 0.75, "ωB97M-V": 0.72}, "log10_rate_constant_per_second": {"r²SCAN+rVV10": [11.0, 12.4, "at once", "at once"], "rev-vdW-DF2": [11.7, 13.0, "at once", "at once"], "optB88-vdW": [8.1, 10.1, 11.4, 12.3], "HSE06-D3(BJ)": [9.3, 11.1, 12.2, 13.0], "ωB97M-V": [9.7, 11.4, 12.5, "at once"], "spread": [3.6, 2.9, null, null]}}, "log10_share_of_sites_taken_if_it_did_not_react": {"r²SCAN+rVV10": [-6.9, -8.4, -9.3, -10.0], "rev-vdW-DF2": [-7.6, -9.0, -9.8, -10.4], "optB88-vdW": [-4.0, -6.0, -7.4, -8.3], "HSE06-D3(BJ)": [-5.2, -7.0, -8.2, -9.0], "ωB97M-V": [-5.6, -7.3, -8.5, -9.3], "spread": [3.6, 3.0, 2.4, 2.1]}}, "reactions": [{"equation": "Hf(MeCp)₂Me(OMe) → Hf(MeCp)₂(OMe)* + Me*, opening one of the face's Si–O bonds", "vibrations": "calculated", "over_its_transition_state_from_the_bound_molecule": {"log10_prefactor_per_second_at_250_C": 10.5, "arrhenius_activation_energy_eV_at_250_C": {"r²SCAN+rVV10": 2.04, "rev-vdW-DF2": 2.08, "optB88-vdW": 2.08, "HSE06-D3(BJ)": 2.12, "ωB97M-V": 1.99}, "log10_rate_constant_per_second": {"r²SCAN+rVV10": [-13.8, -9.1, -6.0, -3.7], "rev-vdW-DF2": [-14.2, -9.5, -6.3, -3.9], "optB88-vdW": [-14.3, -9.5, -6.3, -4.0], "HSE06-D3(BJ)": [-14.7, -9.9, -6.6, -4.2], "ωB97M-V": [-13.2, -8.6, -5.6, -3.3], "spread": [1.5, 1.3, 1.0, 0.9]}}, "log10_reverse_rate_constant_per_second": {"r²SCAN+rVV10": [-15.0, -9.9, -6.5, -4.0], "rev-vdW-DF2": [-15.3, -10.2, -6.7, -4.1], "optB88-vdW": [-16.9, -11.5, -7.8, -5.1], "HSE06-D3(BJ)": [-15.8, -10.6, -7.0, -4.4], "ωB97M-V": [-15.2, -10.1, -6.6, -4.1], "spread": [1.9, 1.6, 1.3, 1.1]}, "log10_chance_that_a_colliding_molecule_reacts_before_it_leaves": {"r²SCAN+rVV10": [-24.8, -21.6, -19.3, -17.7], "rev-vdW-DF2": [-25.9, -22.5, -20.1, -18.4], "optB88-vdW": [-22.4, -19.6, -17.7, -16.3], "HSE06-D3(BJ)": [-24.0, -21.0, -18.8, -17.3], "ωB97M-V": [-22.9, -20.0, -18.1, -16.6], "spread": [3.5, 2.9, 2.4, 2.1]}, "log10_rate_per_site_per_second": {"r²SCAN+rVV10": [-20.7, -17.5, -15.3, -13.7], "rev-vdW-DF2": [-21.8, -18.4, -16.1, -14.4], "optB88-vdW": [-18.3, -15.5, -13.7, -12.3], "HSE06-D3(BJ)": [-19.9, -16.9, -14.8, -13.3], "ωB97M-V": [-18.8, -16.0, -14.0, -12.6], "spread": [3.5, 2.9, 2.4, 2.1]}}]}, "run_times": ["placing of the adsorbate's starts, by geometry alone: 8 s on 4 vCPUs (AMD EPYC).", "relaxations with a learned potential, and not DFT, 2 runs (149 atoms): 2 to 76 s each on one shared H100.", "anneals by molecular dynamics, and relaxations with a learned potential, and not DFT, 2 runs (149 atoms): 35 to 75 s each on one shared H100.", "search for poses with the learned potential PET-MAD-S 1.6.0 and D3 (149 atoms): 2,172 s on 16 vCPUs (AMD EPYC).", "r²SCAN+rVV10 relaxation, with the learned potential PET-MAD choosing the steps, 11 runs (113 to 149 atoms): 54 to 339 s each on 16 vCPUs (AMD EPYC, Intel Xeon).", "r²SCAN+rVV10 single point, with a search for lower electronic states, 8 runs (113 to 149 atoms): 64 to 272 s each on 16 vCPUs (AMD EPYC, Intel Xeon).", "r²SCAN+rVV10 relaxation of a molecule in the DFT code, with the learned potential PET-MAD choosing the steps (36 atoms): 74 s on 16 vCPUs (AMD EPYC).", "r²SCAN+rVV10 single point of a molecule in the DFT code, with a search for lower electronic states (36 atoms): 57 s on 16 vCPUs (AMD EPYC).", "search for the step's paths with the learned potential PET-MAD and D3(BJ) (149 atoms): 6,454 s on 16 vCPUs (Intel Xeon).", "first guesses at the step's saddles with the learned potential PET-MAD and D3(BJ) (149 atoms): 475 s on 16 vCPUs (Intel Xeon).", "searches for saddles and their ends with a learned potential, and not DFT, 3 runs (149 atoms): 34 to 258 s each on one shared H100.", "turning groups about their bonds, with no energies: 3 s on 4 vCPUs (Intel Xeon).", "checks of the proposed structures with the learned potential PET-MAD and D3(BJ) (149 atoms): 465 s on 8 vCPUs (AMD EPYC).", "r²SCAN+rVV10 search for saddles and their ends in the DFT code, with the learned potential PET-MAD choosing the steps (149 atoms): 1,234 s on 32 vCPUs (AMD EPYC).", "rev-vdW-DF2 single point, with a search for lower electronic states, 3 runs (113 to 149 atoms): 125 to 526 s each on 16 vCPUs (Intel Xeon).", "optB88-vdW single point, with a search for lower electronic states, 3 runs (113 to 149 atoms): 240 to 457 s each on 16 vCPUs (Intel Xeon).", "HSE06-D3(BJ) single point, with a search for lower electronic states, 3 runs (113 to 149 atoms): 369 to 805 s each on 16 vCPUs (AMD EPYC, Intel Xeon).", "ωB97M-V single point, with a search for lower electronic states, 3 runs (113 to 149 atoms): 898 to 2,437 s each on 16 vCPUs (AMD EPYC, Intel Xeon).", "rev-vdW-DF2 single point of a molecule in the DFT code, with a search for lower electronic states (36 atoms): 27 s on 16 vCPUs (AMD EPYC).", "optB88-vdW single point of a molecule in the DFT code, with a search for lower electronic states (36 atoms): 40 s on 16 vCPUs (Intel Xeon).", "HSE06-D3(BJ) single point of a molecule in the DFT code, with a search for lower electronic states (36 atoms): 16 s on one H200.", "ωB97M-V single point of a molecule in the DFT code, with a search for lower electronic states (36 atoms): 22 s on one H200.", "rev-vdW-DF2 single points on 3 structures in the DFT code, with a search for lower electronic states (149 atoms): 812 s on 16 vCPUs (Intel Xeon).", "optB88-vdW single points on 3 structures in the DFT code, with a search for lower electronic states (149 atoms): 504 s on 16 vCPUs (Intel Xeon).", "HSE06-D3(BJ) single points on 3 structures in the DFT code, with a search for lower electronic states (149 atoms): 2,842 s on 16 vCPUs (Intel Xeon).", "a run of the DFT code that needed more memory (149 atoms): 4,806 s on 16 vCPUs (Intel Xeon).", "ωB97M-V single points on 3 structures in the DFT code, with a search for lower electronic states (149 atoms): 1,665 s on 32 vCPUs (AMD EPYC).", "r²SCAN+rVV10 force constants by finite differences in the DFT code, 12 runs (36 to 149 atoms): 135 to 3,614 s each on 16 vCPUs (AMD EPYC, Intel Xeon)."]}